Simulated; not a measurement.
{"formula": "BaZnFeF7", "space_group": "P2_1/c", "property": "orbital make-up of the electronic states", "method": {"name": "r²SCAN+U (U = 2.5 eV on Fe), with Löwdin's projections of the states", "program": "our DFT code", "known_error": "In our tests on eleven compounds of Cr to Ni, VASP's U, which acts on other orbitals than our DFT code's, gave the d states 1 to 9 points more of the valence edge, in one made the lowest empty state another band's, and moved the d states' centre up by up to 0.4 eV and the anion's p down by up to 0.6 in the five where those were compared, while another choice of orbitals often changes a share by 10 to 60% of itself."}, "notes": ["Our DFT code projects the states on free atoms' orbitals, made orthogonal by Löwdin's method, and our own script averages over energy, so counts and shares are approximate.", "A shell's centre is the mean energy of the middle 80% of its filled states, over all its element's atoms, and its marks are the means around their 10% and 90% points. Its count includes its share of the bonds, so a formally empty shell has one too.", "What a shell has below the lowest energy that is counted, as in the 2s bands of N, O and F, is left out, so its count can be short.", "In our tests against measurement (in arXiv:1505.05245 and arXiv:2007.11150), r²SCAN put the d states of Zn and Cd 1.6 to 3.2 eV too high.", "Energies are from the valence-band top, and states are counted down to −12 eV, or −17 for Ba 5p and Zn 3d. A shell may have gaps between its marks, so its centre is a mean and needn't be a level. Weight in a distant band can pull a mark far out, and the centre too.", "The U lowers the filled states of the shell that it acts on and raises the empty ones, so these figures depend on its size.", "The shares of the highest filled and the lowest empty state are means over any states that are degenerate with them. Those within 0.3 eV can differ, since a flatter band nearby can outweigh that state.", "The rest of the states lies in shells that aren't named, such as most elements' outer s, or in no orbital, as between the atoms. Most metals' empty p shells aren't projected on, so their neighbours' counts and shares take in part of that weight.", "The empty d shell of Ba is projected on for the shares, and not for the counts.", "The d shell of Ba is wide enough to take in part of the neighbours' states, so its weight in the filled states can be too high.", "These states are calculated without spin–orbit coupling, which would split Ba 5p.", "The remaining notes are on the crystal's structure and ground state.", "In our tests on five chlorides and bromides, the gap in r²SCAN with a U was up to 1.5 eV too narrow. We have tested no fluoride, whose gap may be several eV too narrow.", "r²SCAN+U can choose the wrong magnetic order, or give one to a crystal that really has none."], "caution": "The crystal's structure or ground state is in some doubt; see the notes after the results.", "structure": {"cell": {"a": 5.573, "b": 9.926, "c": 9.554, "beta": 92.85}, "sites": [["Ba", "4e", 0.2394, 0.1813, 0.0015], ["Zn", "4e", 0.2006, 0.6027, 0.8102], ["Fe", "4e", 0.3028, 0.609, 0.1877], ["F", "4e", 0.0239, 0.7095, 0.247], ["F", "4e", 0.1104, 0.5412, 0.6255], ["F", "4e", 0.1338, 0.0509, 0.6278], ["F", "4e", 0.2433, 0.6917, 0.001], ["F", "4e", 0.3864, 0.0572, 0.3783], ["F", "4e", 0.3904, 0.5404, 0.367], ["F", "4e", 0.4779, 0.7222, 0.7474]], "relaxed_in": "r²SCAN+U (U = 2.5 eV on Fe)", "starting_structure": "a measured one from the Crystallography Open Database"}, "values": {"filled_shells": {"Ba 5p": {"electrons_per_atom": 6.0, "centre_eV": -9.18, "lower_mark_eV": -9.3, "upper_mark_eV": -8.2}, "Zn 3d": {"electrons_per_atom": 10.0, "centre_eV": -2.82, "lower_mark_eV": -4.3, "upper_mark_eV": -0.6}, "Fe 3d": {"electrons_per_atom": 5.5, "centre_eV": -5.4, "lower_mark_eV": -6.6, "upper_mark_eV": -1.5}, "F 2p": {"electrons_per_atom": 5.7, "centre_eV": -2.44, "lower_mark_eV": -4.6, "upper_mark_eV": -0.8}}, "shares_within_0.3_eV_of_the_valence_band_top_percent": {"F 2p": 62, "Zn 3d": 32, "Fe 3d": 4, "Ba 5d": 1, "the rest": 2}, "shares_within_0.3_eV_of_the_conduction_band_bottom_percent": {"Fe 3d": 92, "F 2p": 7, "the rest": 1}, "shares_of_the_highest_filled_state_percent": {"F 2p": 63, "Zn 3d": 32, "Fe 3d": 3, "the rest": 1}, "shares_of_the_lowest_empty_state_percent": {"Fe 3d": 93, "F 2p": 6, "the rest": 1}}, "ground_state": {"method": "r²SCAN+U", "program": "our DFT code", "energy_above_hull_meV_per_atom": 0, "magnetic_order": "antiferromagnetic", "kind_of_order_is_decided_in_this_method": false}, "notes_on_the_results": {"notes": ["The highest energy at which Ba 5p holds most of the states is −9.03 eV, and the next band begins 2.40 eV above that.", "The remaining notes are on the crystal's structure and ground state.", "The magnetic order is undecided, since the lowest states are too close to rank with confidence."]}, "run_times": {"this_property": ["Our DFT code, r²SCAN+U single point with density of states, 2 runs (40 atoms, 45 k-points, 360-point k-mesh for the density of states, spin-polarised): 8.4 to 8.5 min each on 16 vCPUs (AMD EPYC).", "Of these, the runs added for the analysis of the shells (methods run: r²SCAN+U) used 2.2 vCPU-hours.", "Of these, the runs added for the analysis of the band edges (methods run: r²SCAN+U) used 2.3 vCPU-hours.", "A calculation may also rest on runs that weren't added for it."]}}